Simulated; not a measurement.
{"formula": "C4H4BrCuO4PS", "space_group": "P2_1/c", "property": "magnetic ground state among collinear orders", "method": {"name": "r²SCAN+rVV10", "program": "dft", "known_error": "On insulators without a U in our tests, it told rightly whether a magnet has a net moment or is an antiferromagnet in 124 of 135, missed measured ordered moments by 0.4 μB on average, and gave an order to 9 of 22 that really have none. Its competing phases and elements may have used any of our builds. Put on one zero, their energies agreed within 0.13 meV per atom in nine of ten, but about one magnetic run in fifty ended in another state."}, "notes": ["The moments are spins alone, and a site's is that within a sphere whose radius is about 0.4 of its atom's shortest bond.", "A label such as O1 counts that element's sites, in the structure's order.", "r²SCAN binds monovalent Cu in oxides too weakly against divalent Cu and the metal, by about 0.1 eV for each Cu atom in our test against measurement. So it makes Cu₂O unstable against CuO and Cu, though the real one is stable.", "Without a U, the gap in r²SCAN+rVV10 of a compound with moments on an open d shell can be several times too narrow."], "caution": "Some of these results are doubtful; see the notes after them.", "values": {"magnetic_order": "antiferromagnetic", "kind_of_order_is_decided_in_this_method": false, "net_moment_μB_per_formula_unit": 0.0, "site_moments_μB": {"Cu": [0.7, -0.7], "O1": [0.06, -0.06], "O2": [0.04, -0.04], "O3": [0.05, -0.05]}, "list_of_orders": [{"order": "spins opposed in all of the Cu–Cu pairs at 3.44 Å, half at 3.98 Å, all at 7.04 Å and all at 12.97 Å", "energy_meV_per_magnetic_atom": -0.5}, {"order": "the ground state's order (spins opposed in all of the Cu–Cu pairs at 3.44 Å, none at 3.98 Å, all at 7.04 Å and all at 12.97 Å)", "energy_meV_per_magnetic_atom": -0.4}, {"order": "spins opposed in all of the Cu–Cu pairs at 3.44 Å, none at 3.98 Å, all at 7.04 Å and none at 12.97 Å", "energy_meV_per_magnetic_atom": -0.4}, {"order": "spins opposed in half of the Cu–Cu pairs at 3.44 Å, half at 3.98 Å, half at 7.04 Å and half at 12.97 Å", "energy_meV_per_magnetic_atom": -0.3}, {"order": "parallel spins", "energy_meV_per_magnetic_atom": 0}]}, "structure": {"cell": {"a": 13.375, "b": 7.752, "c": 7.62, "beta": 95.68}, "sites": [["Cu", "4e", -0.0204, -0.0929, 0.1981], ["H", "4e", 0.1322, 0.1443, 0.3664], ["H", "4e", 0.19, 0.1977, 0.7885], ["H", "4e", 0.2086, 0.0184, 0.0405], ["H", "4e", 0.4952, 0.7035, 0.1437], ["C", "4e", 0.2425, 0.7588, 0.5535], ["C", "4e", 0.2622, 0.5853, 0.559], ["C", "4e", 0.3338, 0.6465, 0.0884], ["C", "4e", 0.4183, 0.7449, 0.1168], ["P", "4e", 0.1168, 0.6589, 0.0215], ["O", "4e", 0.0435, 0.6882, 0.5074], ["O", "4e", 0.1047, 0.5554, 0.8475], ["O", "4e", 0.1081, 0.5429, 0.1793], ["O", "4e", 0.1437, 0.272, 0.3738], ["S", "4e", 0.3872, 0.5415, 0.6024], ["Br", "4e", 0.3429, 0.097, 0.5974]], "relaxed_in": "r²SCAN+rVV10", "starting_structure": "a measured one from the Crystallography Open Database"}, "ground_state": {"method": "r²SCAN+rVV10", "program": "dft", "energy_above_hull_meV_per_atom": 254}, "notes_on_the_results": {"notes": ["By their coarse meshes of k-points, the list's energies can be several meV off.", "The lowest orders that were compared lie within 1 meV per magnetic atom of each other, so in this method the crystal would order only below about 10 K, if at all, unless other pairs of spins couple more strongly.", "The crystal's relaxation moved far from the starting structure.", "The magnetic order is undecided, since the lowest states are too close to rank with confidence. One of them has a net moment of 0.5 μB per formula unit, and the values are for another. Spins are opposed in all of the Cu–Cu pairs at 3.44 Å and in none at 3.98 Å. The spins form alternating (1 0 −1) layers, 3.4 Å apart.", "This is the lowest state found from 18 collinear starts. The list's distances and energies, per Cu, are from rougher runs with fewer k-points, on the structure relaxed from parallel spins. With the full k-points, and relaxed only where that promised a gain, this state lies 0.4 meV per Cu below parallel spins. Relaxing this order promised next to no gain, so its structure is the one to which the parallel start relaxed. The order that is lowest in the list has no final run to set against this one, so the pattern of the opposed spins is in doubt. The gap depends on the order: in r²SCAN+rVV10 and on the same k-points, another state, with a net moment of 0.5 μB per formula unit, has a gap that is 0.05 eV narrower. In the rougher runs, an opposed order at −0.4 meV per Cu has a gap in r²SCAN+rVV10 that is 0.11 eV wider than parallel spins'. The list leaves out further states, from −0.2 up."]}}